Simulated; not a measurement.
{"material": "amorphous SiO₂/largely crystalline HfO₂ with an oxide layer of 75% V and 25% Zr", "family": "dipole layers between amorphous silica and largely crystalline hafnia", "design": {"dopant": "Zr", "codopant": "V", "share": 75}, "added_cations_1e14_per_cm2": {"V": 5.44, "Zr": 1.81}, "method": "Learned potentials made this structure. NEP89 quenched the two films, and PET-MAD relaxed them, and then, with every mass set to 25 u, melted the middle of the stack at 5000 K, held it at 3200 K for 4.5 ps, cooled it to 1400 K in 9 ps and then to 100 K, and relaxed it. r²SCAN at 500 eV (PAW, Γ point, dipole correction) then relaxed it for up to 12 steps, towards 0.12 eV/Å. Atoms tagged 0 stayed where the potentials put them, and those tagged 2 moved as one body. The undoped stacks' and crystalline oxides' values were calculated beforehand in the DFT code, with the same PAW files. A threshold shift is the vacuum step of a blank, which is the same stack with a layer of HfO₂, less this stack's.", "check_against_measurements": "This method missed its check: for six elements, differences between mean shifts were 0.32 V off, where 0.25 was allowed and predicting no change gives 0.44. That supports a large change's direction, and not its size. The other quantities are unchecked. No measured shift was compared for V. No measured shift was compared for Zr.", "limits": "There is no silicon channel, gate metal or fixed charge, and the layer was put at the interface by hand. The potentials have no explicit long-range electrostatics. PET-MAD's energies favour large dipoles more than r²SCAN's do, so it probably exaggerates differences between layers. The slab's free faces can set its gap. The melt's height is fixed by an assumed volume for each oxide, which the added thickness mostly repeats.", "note": "This is one small glass. Its step scatters from glass to glass by 0.6 to 1.2 V, depending on the layer, so only the mean of many is a prediction. A state's shares are as the DFT code divides it among the atoms, and another division would give other shares.", "zero_of_the_shifts": "The blank only adds HfO₂ to HfO₂, which should shift nothing, yet its vacuum step lies 0.26 ± 0.05 V from that of the stack with no layer, for an unknown cause. So the zero of these shifts is unsure by about that much, and those from the blank were mostly more negative than the measured ones. This layer's mean shift is negative from the blank and positive from the stack with no layer, so the calculation doesn't show which way it moves a threshold.", "threshold_shift_of_all_cells_V": {"mean": -0.141, "standard_error": 0.065, "cells": 125, "mean_from_the_stack_with_no_layer": 0.126}, "r2SCAN": {"vacuum_step_hafnia_less_silica_eV": -0.93, "slab_gap_eV": 2.02, "highest_filled_state_shares": {"O": 0.95, "Si": 0.0, "Hf": 0.03, "V": 0.01, "Zr": 0.0}, "lowest_empty_state_shares": {"O": 0.26, "Si": 0.0, "Hf": 0.02, "V": 0.72, "Zr": 0.0}, "threshold_shift_V": -0.715, "largest_force_left_eV_per_angstrom": 1.349, "dopants": {"V": {"effective_coordination_number": 4.16, "oxygen_bond_angstrom": 1.745, "share_of_its_oxygens_on_Si": 0.12, "share_of_its_oxygens_on_Hf": 0.54}, "Zr": {"effective_coordination_number": 5.28, "oxygen_bond_angstrom": 2.067, "share_of_its_oxygens_on_Si": 0.36, "share_of_its_oxygens_on_Hf": 0.27}}, "Si_O_Si_bridges": 44, "oxygens_on_one_Si": 7, "O_O_bonds": 0}, "structure_from_the_learned_potentials": {"cell_angstrom": [10.5, 10.5, 30.0], "elements": "O O O O O O Si Si Si O O O Si O Si Si Si Si O O O O O Si O O O Si O O Si O O O Si O O O Si O O Si O O O O O Si Si O Si O O O O O Si O O Si O Si O Si Si Si O O Si O O O O Hf Hf O Hf Hf O O Hf O O O Hf O O O O O O O Hf O Hf O O O O O Hf Hf O O O Hf Hf Hf O Hf O Hf O O O Hf O Hf O O O O O Hf O O O O O Hf O O Hf O Hf O O O Hf O O Hf Hf O O O V O O O O V O O O V V V O O O V O Zr O O O Zr O O O", "tags": "110011000000110100011000011101011011011011000001000010111000010101010111122221121222212121222121212221222112111121121212212111122212111111112212111111111111111111111111111", "positions_angstrom": [[0.802, 5.28, 11.97], [3.143, 5.545, 10.687], [2.245, 6.961, 6.04], [9.739, 0.756, 5.253], [0.722, 1.144, 11.146], [6.646, 10.225, 10.485], [4.377, 3.445, 6.821], [8.325, 4.834, 6.601], [2.793, 5.748, 6.968], [3.972, 4.904, 6.189], [1.731, 2.239, 8.891], [9.006, 8.667, 5.581], [7.082, 1.8, 13.729], [3.265, 9.534, 12.485], [6.05, 4.673, 8.829], [7.891, 0.393, 11.294], [5.438, 9.182, 6.657], [8.047, 7.608, 6.378], [8.058, 1.578, 7.024], [2.3, 3.191, 11.366], [3.957, 7.971, 10.386], [2.16, 9.079, 7.79], [0.265, 2.458, 6.83], [9.608, 6.411, 8.612], [4.755, 3.789, 8.381], [6.847, 3.955, 10.032], [3.709, 1.359, 19.003], [0.248, 10.088, 11.269], [3.973, 8.956, 5.982], [8.723, 4.296, 11.889], [6.451, 1.424, 6.901], [8.181, 1.891, 10.747], [3.143, 4.945, 13.206], [10.213, 9.863, 7.46], [10.019, 4.822, 11.092], [0.005, 3.574, 10.176], [1.187, 9.284, 5.382], [5.537, 6.062, 9.498], [2.353, 4.744, 11.845], [9.506, 5.06, 7.714], [9.505, 6.054, 10.167], [3.151, 5.76, 14.619], [5.422, 9.258, 8.3], [1.712, 4.614, 7.44], [3.032, 2.526, 6.707], [6.487, 8.022, 6.251], [5.645, 2.652, 6.189], [3.995, 6.487, 9.729], [9.346, 2.083, 6.163], [3.34, 6.514, 8.28], [2.411, 8.58, 6.254], [6.914, 4.845, 7.448], [5.785, 1.313, 14.534], [8.411, 7.38, 7.987], [0.932, 9.385, 9.952], [9.158, 9.959, 11.006], [1.196, 2.489, 10.401], [0.404, 7.352, 8.383], [8.251, 6.157, 5.664], [1.647, 2.975, 7.462], [6.047, 0.08, 6.098], [3.636, 9.369, 11.014], [5.942, 1.275, 8.434], [7.577, 3.296, 11.311], [10.173, 9.781, 5.839], [5.57, 10.491, 9.324], [8.738, 3.546, 5.68], [4.13, 0.096, 10.126], [0.667, 8.96, 8.404], [7.586, 0.494, 12.874], [0.675, 9.356, 12.611], [6.657, 2.92, 12.594], [5.27, 0.235, 17.088], [2.017, 4.425, 23.215], [9.014, 4.419, 23.221], [0.265, 0.284, 22.923], [0.27, 7.009, 24.316], [7.253, 8.287, 20.61], [8.59, 3.771, 17.438], [7.268, 5.534, 22.936], [8.738, 0.398, 18.765], [7.268, 0.285, 22.93], [5.519, 5.865, 24.747], [0.249, 3.006, 22.732], [3.766, 1.756, 24.316], [10.329, 6.44, 19.783], [2.015, 0.616, 24.733], [5.622, 6.958, 20.947], [5.514, 3.053, 24.7], [7.211, 9.492, 19.017], [2.025, 8.309, 24.679], [3.784, 8.258, 22.728], [0.261, 1.757, 24.315], [8.798, 4.899, 15.116], [3.775, 7.011, 24.315], [2.042, 4.144, 21.137], [9.02, 8.306, 24.693], [5.551, 9.461, 21.044], [2.021, 5.869, 24.739], [2.008, 3.055, 24.682], [5.52, 9.67, 23.211], [0.434, 8.127, 20.663], [9.016, 0.611, 24.741], [3.769, 0.285, 22.921], [5.525, 8.307, 24.691], [7.123, 2.729, 20.582], [5.42, 0.228, 19.227], [5.52, 4.42, 23.224], [10.06, 7.366, 15.279], [3.616, 2.804, 20.51], [1.044, 8.812, 18.895], [3.807, 7.956, 20.623], [5.511, 0.61, 24.739], [0.264, 3.894, 19.104], [1.364, 9.079, 16.205], [7.264, 1.757, 24.323], [1.573, 6.24, 17.699], [9.016, 9.67, 23.214], [5.84, 5.867, 17.829], [9.023, 5.863, 24.745], [3.774, 3.006, 22.735], [2.002, 1.62, 20.827], [3.772, 5.533, 22.931], [0.345, 7.695, 17.287], [9.333, 1.351, 16.962], [5.295, 4.295, 20.954], [7.563, 6.538, 19.704], [9.007, 3.054, 24.699], [7.262, 3.004, 22.738], [2.018, 9.675, 23.208], [9.096, 9.106, 20.974], [0.266, 5.531, 22.93], [2.101, 0.133, 19.338], [2.06, 9.455, 21.118], [0.128, 2.55, 20.634], [8.976, 4.11, 21.022], [2.955, 3.8, 18.715], [7.043, 1.531, 18.832], [1.819, 5.41, 19.479], [9.636, 9.523, 17.367], [0.264, 8.256, 22.73], [7.272, 7.011, 24.322], [8.921, 5.051, 19.107], [7.274, 8.255, 22.733], [3.777, 2.307, 16.092], [1.586, 1.066, 17.284], [5.726, 5.647, 19.695], [2.503, 4.762, 15.7], [3.456, 10.298, 14.983], [6.986, 4.251, 19.283], [2.08, 6.906, 20.88], [9.186, 2.96, 16.122], [4.764, 8.062, 16.692], [0.453, 0.422, 14.836], [3.986, 6.122, 19.475], [0.357, 0.144, 16.44], [8.733, 6.418, 15.717], [5.585, 6.763, 16.349], [5.4, 1.677, 20.792], [0.155, 0.829, 19.411], [7.158, 7.211, 15.607], [4.57, 0.846, 15.709], [8.221, 2.349, 14.715], [2.238, 3.245, 16.899], [8.781, 1.571, 20.642], [9.148, 6.396, 17.432], [3.808, 9.306, 19.156], [1.952, 9.135, 14.17], [4.715, 5.905, 15.074], [0.331, 3.225, 15.998], [2.486, 7.227, 14.368]]}, "structure_after_r2SCAN": {"cell_angstrom": [10.5, 10.5, 30.0], "elements": "O O O O O O Si Si Si O O O Si O Si Si Si Si O O O O O Si O O O Si O O Si O O O Si O O O Si O O Si O O O O O Si Si O Si O O O O O Si O O Si O Si O Si Si Si O O Si O O O O Hf Hf O Hf Hf O O Hf O O O Hf O O O O O O O Hf O Hf O O O O O Hf Hf O O O Hf Hf Hf O Hf O Hf O O O Hf O Hf O O O O O Hf O O O O O Hf O O Hf O Hf O O O Hf O O Hf Hf O O O V O O O O V O O O V V V O O O V O Zr O O O Zr O O O", "tags": "110011000000110100011000011101011011011011000001000010111000010101010111122221121222212121222121212221222112111121121212212111122212111111112212111111111111111111111111111", "positions_angstrom": [[0.758, 5.285, 11.925], [3.129, 5.539, 10.697], [2.245, 6.961, 6.04], [9.739, 0.756, 5.253], [0.616, 1.188, 11.097], [6.702, 10.192, 10.461], [4.377, 3.445, 6.821], [8.325, 4.834, 6.601], [2.793, 5.748, 6.968], [3.972, 4.904, 6.189], [1.731, 2.239, 8.891], [9.006, 8.667, 5.581], [6.569, 2.016, 13.586], [3.557, 9.387, 12.688], [6.05, 4.673, 8.829], [7.808, 0.421, 11.432], [5.438, 9.182, 6.657], [8.047, 7.608, 6.378], [8.058, 1.578, 7.024], [2.241, 3.185, 11.333], [3.986, 7.955, 10.408], [2.16, 9.079, 7.79], [0.265, 2.458, 6.83], [9.608, 6.411, 8.612], [4.755, 3.789, 8.381], [6.992, 3.957, 9.894], [2.815, 2.052, 18.567], [0.21, 10.136, 11.318], [3.973, 8.956, 5.982], [8.695, 4.278, 11.897], [6.451, 1.424, 6.901], [8.178, 1.874, 10.816], [3.018, 4.864, 13.229], [10.213, 9.863, 7.46], [9.967, 4.826, 11.072], [-0.042, 3.604, 10.12], [1.187, 9.284, 5.382], [5.528, 6.034, 9.53], [2.298, 4.728, 11.819], [9.506, 5.06, 7.714], [9.45, 6.067, 10.163], [2.629, 5.735, 14.562], [5.422, 9.258, 8.3], [1.712, 4.614, 7.44], [3.032, 2.526, 6.707], [6.487, 8.022, 6.251], [5.645, 2.652, 6.189], [3.987, 6.476, 9.74], [9.346, 2.083, 6.163], [3.34, 6.514, 8.28], [2.411, 8.58, 6.254], [6.914, 4.845, 7.448], [5.134, 1.593, 14.158], [8.411, 7.38, 7.987], [0.743, 9.402, 9.951], [9.095, 9.959, 11.379], [1.134, 2.507, 10.368], [0.404, 7.352, 8.383], [8.251, 6.157, 5.664], [1.647, 2.975, 7.462], [6.047, 0.08, 6.098], [3.852, 9.32, 11.187], [5.942, 1.275, 8.434], [7.554, 3.314, 11.247], [10.173, 9.781, 5.839], [5.597, 10.483, 9.335], [8.738, 3.546, 5.68], [4.204, 0.062, 10.24], [0.667, 8.96, 8.404], [7.212, 0.654, 12.929], [0.866, 9.528, 12.644], [6.381, 3.056, 12.324], [4.608, 0.672, 16.824], [1.117, 5.109, 22.908], [8.114, 5.103, 22.914], [-0.635, 0.967, 22.616], [-0.63, 7.692, 24.009], [6.357, 8.956, 20.326], [7.801, 4.322, 17.289], [6.368, 6.218, 22.629], [7.873, 1.002, 18.584], [6.368, 0.969, 22.623], [4.619, 6.549, 24.44], [-0.651, 3.689, 22.425], [2.866, 2.439, 24.009], [9.473, 7.156, 19.338], [1.115, 1.299, 24.426], [4.726, 7.649, 20.683], [4.614, 3.737, 24.393], [6.296, 10.137, 18.734], [1.125, 8.992, 24.372], [2.884, 8.941, 22.42], [-0.639, 2.441, 24.008], [8.095, 5.266, 14.909], [2.875, 7.694, 24.008], [1.175, 4.82, 20.845], [8.121, 8.99, 24.386], [4.649, 10.143, 20.749], [1.121, 6.552, 24.432], [1.108, 3.739, 24.375], [4.62, 10.354, 22.904], [-0.447, 8.805, 20.323], [8.117, 1.294, 24.434], [2.869, 0.969, 22.614], [4.625, 8.991, 24.384], [6.214, 3.446, 20.243], [4.554, 0.886, 18.934], [4.62, 5.103, 22.917], [9.223, 7.765, 14.922], [2.738, 3.486, 20.235], [0.195, 9.456, 18.544], [2.902, 8.614, 20.338], [4.611, 1.294, 24.432], [-0.606, 4.573, 18.891], [0.509, 9.552, 15.74], [6.364, 2.44, 24.016], [0.82, 6.913, 17.362], [8.116, 10.353, 22.907], [5.013, 7.157, 17.65], [8.123, 6.547, 24.438], [2.874, 3.69, 22.428], [1.164, 2.272, 20.504], [2.872, 6.216, 22.624], [-0.511, 8.258, 16.95], [8.532, 1.894, 16.874], [4.474, 4.974, 20.691], [6.739, 7.172, 19.546], [8.107, 3.737, 24.392], [6.362, 3.687, 22.431], [1.118, 10.358, 22.9], [8.209, 9.814, 20.611], [-0.634, 6.215, 22.623], [1.232, 0.756, 19.004], [1.172, 10.096, 20.804], [-0.73, 3.187, 20.361], [8.024, 4.796, 20.706], [2.116, 4.45, 18.469], [6.182, 2.186, 18.58], [0.947, 6.056, 19.132], [8.718, 10.011, 17.06], [-0.636, 8.94, 22.423], [6.372, 7.694, 24.015], [8.056, 5.718, 18.838], [6.374, 8.938, 22.426], [3.357, 2.907, 15.949], [0.751, 1.49, 16.977], [4.865, 6.379, 19.395], [1.685, 4.915, 15.545], [2.678, 11.038, 14.847], [5.996, 4.995, 18.865], [1.176, 7.56, 20.543], [8.447, 3.522, 15.98], [3.68, 8.601, 15.525], [-0.876, 1.046, 14.648], [3.127, 6.739, 19.204], [-0.621, 0.623, 16.147], [7.926, 6.844, 15.376], [4.781, 7.42, 15.966], [4.491, 2.36, 20.465], [-0.7, 1.432, 19.205], [6.321, 7.616, 15.115], [3.978, 1.404, 15.461], [7.438, 2.749, 14.692], [1.607, 3.436, 16.822], [7.896, 2.276, 20.357], [8.261, 6.952, 17.086], [2.945, 9.953, 18.855], [1.993, 9.152, 14.249], [4.095, 5.944, 15.326], [-0.408, 3.669, 15.97], [1.986, 7.146, 14.154]]}, "run_times": ["melt and quench of 2 cells with the learned potential PET-MAD, 64 runs (171 atoms): 2,370 to 6,006 s each on 4 vCPUs (AMD EPYC, Intel Xeon).", "r²SCAN relaxation, 128 runs (171 atoms): 114 to 1,258 s each on 16 vCPUs (AMD EPYC, Intel Xeon).", "HSE06 single point, 3 runs (171 atoms): 1,173 to 1,382 s each on 16 vCPUs (Intel Xeon)."]}